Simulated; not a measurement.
{"formula": "Ti3CoNi2", "space_group": "P4/mmm", "property": "relaxed structure and formation energy", "method": {"name": "r²SCAN", "program": "dft", "known_error": "On magnetic metals in our tests, it missed measured formation enthalpies by 0.08 eV per atom and volumes by 2% on average. Its competing phases and elements may have used any of our builds. Put on one zero, their energies agreed within 0.13 meV per atom in nine of ten, but about one magnetic run in fifty ended in another state."}, "notes": ["A learned potential took the relaxation's first steps, and DFT finished it. No distortion of lower symmetry was looked for, except any that an order of spins or orbitals brings, so the crystal may be unstable against one.", "The hull is built from a list of measured and predicted phases of these elements, in the same method. Most of those were relaxed by a learned potential and then loosely by DFT, which in a few left the potential's cell as it was.", "In our tests the cohesive energies of 22 transition metals missed by 0.4 eV per atom on average, and a compound carries its elements' errors in proportion.", "The states at the Fermi level are averaged over about 0.1 eV.", "A label such as Ti1 counts that element's sites, in the structure's order.", "The formation energy is relative to ω-Ti (lower in r²SCAN than its usual form), ferromagnetic fcc Co (lower in r²SCAN than its usual form) and ferromagnetic fcc Ni.", "r²SCAN puts the magnetic metals Cr, Fe and Co too low in energy beside many of their compounds, so one that has been made can seem unstable, most of all where that element is among its competing phases. In our tests, the formation energies of CoSb, Co₂P, Zr₂Co, HfCo₂, FeGe, FeSi and Cr₃Si lay about 0.1 to 0.2 eV per atom above measured ones, but those of Pt's alloys with Cr or Fe (CrPt₃, FePt, FePt₃ and Fe₃Pt) lay about as far below.", "r²SCAN can give a metal moments that are too large, or that the real one lacks, and can choose the wrong order."], "values": {"formation_energy_eV_per_atom": -0.355, "energy_above_hull_meV_per_atom": 47, "cohesive_energy_eV_per_atom": 5.04, "band_gap_eV": 0.0, "states_at_fermi_level_per_eV_per_atom": 0.86, "unenhanced_sommerfeld_coefficient_mJ_per_K2_per_mol_of_atoms": 2.03, "density_g_per_cm3": 6.61, "volume_Å3_per_atom": 13.4, "magnetic_order": "ferrimagnetic", "kind_of_order_is_decided_in_this_method": true, "net_moment_μB_per_formula_unit": 0.12, "dimensions_of_bonding": 3, "is_polar": false, "nearest_neighbours_Å": {"Ti–Ni": 2.52, "Ti–Co": 2.58}, "neighbours": {"Ti1": "8 Ni at 2.68 Å and 6 Ti (4 at 2.96 and 2 at 3.09 Å)", "Ti2": "4 Ni at 2.52 Å, 4 Co at 2.58 Å and 6 Ti (4 at 2.96, 1 at 3.03 and 1 at 3.09 Å)", "Co": "8 Ti at 2.58 Å, 2 Ni at 2.93 Å and 4 Co at 2.96 Å", "Ni": "8 Ti (4 at 2.52 and 4 at 2.68 Å), 1 Co at 2.93 Å and 4 Ni at 2.96 Å"}, "lowest_mixture_of_other_formulas": [{"formula": "TiNi", "space_group": "Cmcm", "share_of_atoms": 0.667, "formation_energy_eV_per_atom": -0.4, "structure_is_from": "the Materials Project"}, {"formula": "TiCo", "space_group": "Pm-3m", "share_of_atoms": 0.333, "formation_energy_eV_per_atom": -0.408, "structure_is_from": "the Materials Project"}], "energy_above_that_mixture_meV_per_atom": 47}, "structure": {"cell": {"a": 2.955, "c": 9.209}, "sites": [["Ti", "1a", 0, 0, 0], ["Ti", "2g", 0, 0, 0.3357], ["Co", "1d", 0.5, 0.5, 0.5], ["Ni", "2h", 0.5, 0.5, 0.1824]], "relaxed_in": "r²SCAN", "before_relaxation": {"source": "a calculated one from the Alexandria database", "space_group": "P4/mmm", "cell": {"a": 3.006, "c": 8.933}, "sites": [["Ti", "1a", 0, 0, 0], ["Ti", "2g", 0, 0, 0.3362], ["Co", "1d", 0.5, 0.5, 0.5], ["Ni", "2h", 0.5, 0.5, 0.1698]]}}, "notes_on_the_results": {"notes": ["Another structure of this formula, one from Alexandria in space group P-3m1, lies 9 meV per atom above the crystal."]}, "run_times": {"relaxation_and_ground_state": ["The learned potential PET-OMat, first guess at the structure, which DFT may not use (6 atoms): 10 s on 4 vCPUs (Intel Xeon).", "r²SCAN single point, 13 runs: from 6 s (6 atoms, 128 k-points, spin-polarised) to 62 s (12 atoms, 294 k-points, spin-polarised, light settings) on 4 vCPUs (Intel Xeon), summing to 6.3 min.", "r²SCAN single point, 5 runs (spin-polarised): from 19 s (12 atoms, 400 k-points, light settings) to 73 s (24 atoms, 192 k-points, light settings) on 16 vCPUs (Intel Xeon), summing to 3.9 min.", "r²SCAN relaxation, 4 runs (spin-polarised): from 4 s (6 atoms, 486 k-points, 5 steps) to 1.9 min (24 atoms, 120 k-points, 9 steps) on 16 vCPUs, summing to 2.4 min.", "r²SCAN single point with band energies (6 atoms, 1,152 k-points, bands at 247 k-points, spin-polarised): 7 s on 16 vCPUs (AMD EPYC).", "Together these used 2.1 vCPU-hours."]}}